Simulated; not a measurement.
{"formula": "CaMnOSe", "space_group": "Pnma", "property": "relaxed structure and formation energy", "method": {"name": "r²SCAN", "program": "dft", "known_error": "On compounds other than oxides and halides in our tests, it missed measured formation enthalpies by 0.06 eV per atom and volumes by 1.6% on average. Its competing phases and elements may have used any of our builds. Put on one zero, their energies agreed within 0.13 meV per atom in nine of ten, but about one magnetic run in fifty ended in another state."}, "notes": ["A learned potential took the relaxation's first steps, and DFT finished it. No distortion of lower symmetry was looked for, except any that an order of spins or orbitals brings, so the crystal may be unstable against one.", "The hull is built from a list of measured and predicted phases of these elements, in the same method. Most of those were relaxed by a learned potential and then loosely by DFT, which in a few left the potential's cell as it was.", "In our tests the cohesive energies of 22 transition metals missed by 0.4 eV per atom on average, and a compound carries its elements' errors in proportion.", "Our list of phases has no other structure of this formula, so none was compared.", "Its gap is called direct or indirect in the zone of the magnetic cell, which is twice as large as the crystal's primitive cell and folds its bands.", "r²SCAN can choose the wrong magnetic order, or give one to a crystal that really has none."], "caution": "Some of these results are doubtful; see the notes after them.", "values": {"formation_energy_eV_per_atom": -2.123, "energy_above_hull_meV_per_atom": 0, "cohesive_energy_eV_per_atom": 4.79, "band_gap_eV": 2.46, "gap_is_direct": false, "least_direct_gap_eV": 2.58, "density_g_per_cm3": 4.04, "volume_Å3_per_atom": 19.53, "magnetic_order": "antiferromagnetic", "kind_of_order_is_decided_in_this_method": true, "net_moment_μB_per_formula_unit": 0.0, "dimensions_of_bonding": 3, "is_polar": false, "nearest_neighbours_Å": {"Mn–O": 1.95, "Ca–O": 2.3, "Mn–Se": 2.58}, "neighbours": {"Ca": "2 O at 2.30 Å (115° apart) and 4 Se (1 at 2.95, 1 at 3.00 and 2 at 3.06 Å) [CaO₂Se₄ octahedron, angles 79 to 115°]", "Mn": "2 O at 1.95 and 1.99 Å (131° apart) and 2 Se at 2.58 Å [MnO₂Se₂ tetrahedron, angles 98 to 131°]", "O": "2 Mn at 1.95 and 1.99 Å (112° apart) and 2 Ca at 2.30 Å", "Se": "2 Mn at 2.58 Å (98° apart) and 4 Ca (1 at 2.95, 1 at 3.00 and 2 at 3.06 Å)"}, "shortest_distances_of_other_pairs_Å": {"Mn–Mn": 3.26, "Ca–Mn": 3.35, "Ca–Ca": 3.88}, "lowest_mixture_of_other_formulas": [{"formula": "CaSe", "space_group": "Fm-3m", "share_of_atoms": 0.5, "formation_energy_eV_per_atom": -2.324, "structure_is_from": "the Materials Project"}, {"formula": "MnO", "space_group": "I-4m2", "share_of_atoms": 0.5, "formation_energy_eV_per_atom": -1.911, "structure_is_from": "our own calculations"}], "energy_above_that_mixture_meV_per_atom": -6}, "structure": {"cell": {"a": 5.948, "b": 3.881, "c": 13.531}, "sites": [["Ca", "4c", 0.2455, 0.25, 0.0872], ["Mn", "4c", 0.1339, 0.25, 0.7996], ["O", "4c", 0.3047, 0.25, 0.6763], ["Se", "4c", 0.2407, 0.25, 0.4121]], "relaxed_in": "r²SCAN", "before_relaxation": {"source": "a calculated one from the Open Quantum Materials Database", "space_group": "Pnma", "cell": {"a": 6.047, "b": 3.888, "c": 13.651}, "sites": [["Ca", "4c", 0.2505, 0.25, 0.0833], ["Mn", "4c", 0.1201, 0.25, 0.7986], ["O", "4c", 0.289, 0.25, 0.672], ["Se", "4c", 0.2411, 0.25, 0.4112]]}}, "notes_on_the_results": {"notes": ["Through its 2 O and 4 Se, Ca shares edges with 6 Ca and 3 Mn, and corners with 2 Ca (Ca–Se–Ca 180°) and 6 Mn. Through its 2 O and 2 Se, Mn shares edges with 3 Ca, and corners with 6 Ca and 4 Mn (Mn–O/Se–Mn 98 to 112°).", "The formation energy is relative to fcc Ca, antiferromagnetic δ-Mn (lower in r²SCAN than its usual form), O₂ molecules and trigonal Se.", "The MnO in the mixture lies 37 meV per atom below its usual form, which is in space group Fm-3m (COD 9006658).", "Without a U, the gap in r²SCAN of a compound with moments on an open d shell can be several times too narrow."]}, "run_times": {"relaxation_and_ground_state": ["The learned potential PET-OMat, first guess at the structure, which DFT may not use (16 atoms): 8 s on 4 vCPUs (AMD EPYC).", "r²SCAN single point, 8 runs (16 atoms, spin-polarised): from 9 s (32 k-points, light settings) to 21 s (30 k-points) on 4 vCPUs (AMD EPYC), summing to 2.1 min.", "r²SCAN single point, 7 runs (spin-polarised): from 8 s (32 atoms, 15 k-points, light settings) to 39 s (32 atoms, 64 k-points) on 16 vCPUs, summing to 1.7 min.", "r²SCAN relaxation, 2 runs (spin-polarised, 6 steps): 13 s (16 atoms, 30 k-points) and 27 s (32 atoms, 18 k-points) on 16 vCPUs (AMD EPYC).", "r²SCAN single point with band energies, 2 runs (32 atoms, 64 k-points, spin-polarised): 52 s (bands at 15 k-points) and 71 s (bands at 46 k-points) on 16 vCPUs (AMD EPYC).", "Together these used 80 vCPU-minutes."]}}